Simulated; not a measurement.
{"series": "Guests put into the same voids of amorphous Ni₅₅W₄₅, in which only the guest changes", "guest": "Ga", "host": "amorphous Ni₅₅W₄₅", "what": "One extra Ga atom, put in turn into each cell's roomiest void and the roomiest that lies 4.5 Å or more from that, and the lowest way that was found out of the place in which it comes to rest. That can be the site of a host atom, which it has pushed away. These are single hops, often uphill or with neighbours moving too, and not a path across the film.", "method": "Plane-wave PAW DFT in our DFT code, in neutral cells at the host's own lattice, with a Gaussian smearing of 0.1 eV and no vibrational terms. r²SCAN relaxed the atoms to about 0.025 eV/Å, and ran climbing-image elastic bands to 0.06, at the one k-point (¼, ¼, ¼) and without the program's default test that a top has only one unstable direction. Its energies are single points with a search for lower electronic states, on a shifted 2×2×2 mesh, with a smooth cutoff centred on 510 eV, and are extrapolated to no smearing. PBEsol and RPBE have the same structures, scaled to the host's volume in that functional, with no relaxation or search of their own, so a very low barrier can come out negative. They start from r²SCAN's state, or for a foreign guest from V to Ni afresh, with a moment on it.", "search": "The learned potential PET-MAD-S 1.6 let the guest fall, up to six times, to any lower state that it found within 2 Å or behind a barrier under 0.3 eV. It then pulled it in up to 16 directions until it rested in a well 2 Å or more away, and relaxed up to six of those paths. r²SCAN ran up to four of the lowest. From r²SCAN's start, another learned potential then made bands to up to 32 points around the guest, and r²SCAN ran up to three of the lowest. Where r²SCAN met a lower start, both searches proposed again from there, for up to six rounds in all. r²SCAN's lowest band from the last start that moves the guest 1.8 Å or more is given, with any that ends in a well preferred. In 3 of the voids a like guest's result pointed to a much lower path or site, so its path, or its whole structure with this guest in its place, was tried too, with more rounds from any lower start. ", "definitions": "The solution energy is the cell's with the guest, less the host's and that of an atom of the guest's element. Where the host relaxed to a lower state once the guest was taken out, that state is the reference (host_settled_by_eV). The barrier is the path's top over its start, and the top over the element is the sum of those two. Any settling of the glass along the path counts in its top and end. An element's reference is its crystal, relaxed in each functional: orthorhombic (α) Ga. A rate is (kT/h) exp(−barrier/kT), with that prefactor assumed, for a guest that is already at the start. It ignores the hop back, and so is no rate of diffusion. Neighbours lie within 0.45 Å of the sum of the two covalent radii. Charges and volumes are Bader's, and are null where the program warned of unstable basins at or beside the guest, and for Be, whose charges proved erratic. Moments are Hirshfeld's, and in a host that is otherwise no magnet a small one on the cell alone may be an artefact. atoms_near lists those within 3.6 Å of the guest, by their x, y and z from it in Å. band is at the one k-point, and gives each image's distance of the guest from its start in Å, and its energy in eV. Of the other bands, an unfinished one was usually stopped as too high, so its top is no saddle, and one to no well ends under 0.05 eV below its top. band's_warnings are the program's own codes. estimated_change_at_a_relaxed_volume_eV comes from the pressures and the bulk modulus, and isn't included in any value.", "lab_check": "This missed its check. In 16 scored cases in glasses of metals alone, the main method's mean barrier was on average 48% from the measured activation energy of diffusion (Hahn et al., 1987; Dörner and Mehrer, 1991; Sharma et al., 1994; Faupel et al., 2003; Rigoni et al., 2024), and too low in all, where our mark was 20%. So these single hops' barriers and rates shouldn't be taken for those of long-range diffusion. Changes between guests in one glass were off by a mean of 0.18 eV, or 65% of their measured size, and 8 of the 8 over 0.3 eV had the right sign. Ag's mean barrier in CuZr was 32% over a doubtful measurement that we had set aside beforehand. No solution energy was checked.", "known_errors": "Sites differ, so in nitrides and carbides a case's mean solution energy has a standard error of about 0.24 eV (34% of its typical size), and its mean barrier one of 0.23 eV (18%). In other hosts those are 0.16 eV (26%) and 0.18 eV (16%). A missed path leaves a barrier too high, and a missed site leaves a solution energy too high and usually its barrier too low. A settling of the glass that no run exposed counts as binding, and leaves a solution energy too low. The later rounds of the search lowered the first round's top by over 0.1 eV in 161 of 791 voids. In 5% of hops the motion across the top is chiefly the host's, so the barrier of the guest's own step may differ. In 15 cases, a search twice as hard from another seed moved 90 solution energies by a mean of 0.24 eV (31% of their mean size): 22 down and 14 up by over 0.1 eV, and at worst by 2.0. It moved 88 barriers by a mean of 0.29 eV (22% of their mean size): 22 down and 24 up by over 0.1 eV, and at worst by 2.5. It moved those 15 cases' mean barriers by a mean of 0.16 eV (12% of their mean size). Going from the one k-point to the mesh moved 1309 barriers of voids and vacancies by a mean of 0.05 eV (5% of their mean size), and a 3×3×3 mesh then moved 16 voids' barriers by a mean of 0.02 eV (1% of their mean size). VASP's r²SCAN, on the same structures, differed from 23 barriers by a mean of 0.005 eV (0.5% of their mean size). The test of a top's order left 13 voids' barriers unchanged, 12 of them in metallic glasses. Three more, in trial cells of nitrides, gave no comparison, as the repeat found a lower start. No larger cell was tried.", "the_host": {"cells": "3 periodic cells with no surface, chosen from four or five for a low energy and no strong Bragg peak, though so small a cell can be partly ordered or demixed. Learned potentials quenched them from the melt (NEP89, under 1 GPa, at about 2 and 30 K/ps; PET-MAD-S 1.6 at about 60 K/ps). The learned PET-MAD-S 1.6 annealed each briefly and kept whichever of 520 or more local disturbances, swaps of unlike atoms among them, lowered it, and r²SCAN relaxed it to about zero stress. Such a glass can still settle further, and a deposited film can be more porous, less pure or crystalline.", "atoms_in_a_cell": {"Ni": 55, "W": 45}, "in_r²SCAN_without_spin": {"density_g_cm3": 14.75, "one_cell's_rough_bulk_modulus_GPa": 280, "states_at_the_Fermi_level_per_eV_and_atom": 0.85, "mean_Bader_charges_e": {"Ni": -0.38, "W": 0.46}}}, "over_the_voids": {"solution_energy_eV": {"count": 6, "mean": {"PBEsol": -0.62, "RPBE": -0.39}, "r²SCAN's_range": [-1.45, 0.56], "r²SCAN's_standard_error": 0.31, "methods'_agreement_beyond_0.05_eV": {"on_each_member's_sign": {"agree": 5, "disagree": 0, "too_close_to_tell": 1}, "on_each_pair's_order": {"agree": 15, "disagree": 0}}}, "barrier_eV": {"count": 6, "mean": {"r²SCAN": 2.08, "PBEsol": 2.1, "RPBE": 1.85}, "r²SCAN's_range": [1.15, 3.08], "r²SCAN's_standard_error": 0.33, "methods'_agreement_beyond_0.05_eV": {"on_each_member's_sign": {"agree": 6, "disagree": 0}, "on_each_pair's_order": {"agree": 15, "disagree": 0}}}, "top_over_the_element_eV": {"count": 6, "mean": {"PBEsol": 1.48, "RPBE": 1.46}, "r²SCAN's_range": [0.37], "r²SCAN's_standard_error": 0.26, "methods'_agreement_beyond_0.05_eV": {"on_each_member's_sign": {"agree": 6, "disagree": 0}, "on_each_pair's_order": {"agree": 14, "disagree": 1}}}}, "voids": [{"cell": 1, "took_the_site_of_a_host_atom": "Ni", "doubts": ["Some of these results are doubtful; see the notes after them."], "solution_energy_eV": {"r²SCAN": -0.62, "PBEsol": -0.71, "RPBE": -0.44}, "barrier_eV": {"r²SCAN": 2.5, "PBEsol": 2.56, "RPBE": 2.26}, "top_over_the_element_eV": {"r²SCAN": 1.89, "PBEsol": 1.85, "RPBE": 1.82}, "end_over_start_eV": {"r²SCAN": 0.65, "PBEsol": 0.68, "RPBE": 0.57}, "log10_of_the_hop's_rate_per_s": {"100 °C": {"r²SCAN": -20.9, "PBEsol": -21.7, "RPBE": -17.6, "spread": 4.1}, "400 °C": {"r²SCAN": -5.6, "PBEsol": -6.0, "RPBE": -3.8, "spread": 2.2}}, "in_r²SCAN": {"start's_distance_from_the_void_Å": 2.2, "at_the_start": {"neighbours": {"Ni": {"count": 4, "shortest_Å": 2.48, "mean_Å": 2.51}, "W": {"count": 7, "shortest_Å": 2.64, "mean_Å": 2.87}}, "charge_e": 0.11, "volume_Å³": 13.2, "moment_μB": 0.0}, "host_atoms_displaced_over_1_Å_at_the_start": {"Ni": 4}, "rise_in_the_cell's_pressure_on_insertion_GPa": 2.69, "estimated_change_at_a_relaxed_volume_eV": {"solution_energy": -0.11, "barrier": -0.07}, "at_the_top": {"neighbours": {"Ni": {"count": 4, "shortest_Å": 2.21, "mean_Å": 2.43}, "W": {"count": 7, "shortest_Å": 2.39, "mean_Å": 2.7}}, "charge_e": -0.11, "volume_Å³": 11.6, "moment_μB": 0.0, "atoms_near": "Ni 0.62 2.12 -0.03; Ni -1.99 1.09 -0.22; W 0.80 -1.58 1.61; Ni 0.35 1.16 2.16; W -0.59 0.60 -2.40; W -0.15 -2.14 -1.45; W -2.12 -1.56 0.51; W 1.95 0.64 -1.75; Ni 2.18 -1.48 -0.75; W 2.64 0.35 1.12; W -1.95 0.36 2.38; Ni -2.64 -0.85 -1.74"}, "moving_most_across_the_top": "Ni, 4.8 Å from the guest", "at_the_end": {"neighbours": {"Ni": {"count": 6, "shortest_Å": 2.34, "mean_Å": 2.54}, "W": {"count": 5, "shortest_Å": 2.58, "mean_Å": 2.74}}, "charge_e": 0.05, "volume_Å³": 12.8, "moment_μB": 0.0}, "jump_Å": 3.02, "neighbours_left_behind": 6, "other_atoms_that_moved_over_1_Å": ["Ni 2.6", "W 2.4", "W 2.4", "W 2.4"], "band": [[0.0, 0.0], [0.4, 0.82], [0.7, 2.35], [0.9, 2.17], [0.9, 2.51], [0.9, 1.84], [0.9, 1.42], [1.1, 1.6], [1.9, 1.24], [2.5, 0.64], [3.0, 0.6]], "other_bands'_tops_eV": ["3.26", "3.37", "4.16 (unfinished)", "4.44 (unfinished)"], "moved_with_spin": false, "rise_in_the_cell's_pressure_from_start_to_top_GPa": 0.8}, "notes_on_the_results": {"doubts": ["The motion across the top is chiefly that of other atoms, so the barrier of the hopping atom's own step may differ."]}}, {"cell": 1, "took_the_site_of_a_host_atom": "W", "solution_energy_eV": {"PBEsol": -1.03, "RPBE": -0.66}, "barrier_eV": {"r²SCAN": 3.08, "PBEsol": 3.15, "RPBE": 2.88}, "top_over_the_element_eV": {"PBEsol": 2.12, "RPBE": 2.22}, "end_over_start_eV": {"r²SCAN": 0.02, "PBEsol": 0.06, "RPBE": 0.02}, "log10_of_the_hop's_rate_per_s": {"100 °C": {"r²SCAN": -28.8, "PBEsol": -29.7, "RPBE": -26.0, "spread": 3.7}, "400 °C": {"r²SCAN": -9.9, "PBEsol": -10.5, "RPBE": -8.4, "spread": 2.1}}, "in_r²SCAN": {"start's_distance_from_the_void_Å": 2.1, "at_the_start": {"neighbours": {"Ni": {"count": 3, "shortest_Å": 2.43, "mean_Å": 2.61}, "W": {"count": 8, "shortest_Å": 2.69, "mean_Å": 2.81}}, "charge_e": -0.07, "volume_Å³": 13.6, "moment_μB": 0.0, "atoms_near": "Ni -1.75 0.91 -1.43; Ni 1.62 -0.04 2.11; W 2.33 -1.34 -0.10; W -2.39 -1.25 -0.28; Ni -0.26 2.69 -0.30; W 0.06 -2.17 1.65; W 0.09 1.93 1.98; W 2.30 1.59 -0.09; W 0.55 1.58 -2.32; W -2.37 1.13 1.23; Ni -0.43 -0.71 -2.85; W -0.29 -2.65 -1.38; Ni -0.74 -0.22 3.00"}, "host_atoms_displaced_over_1_Å_at_the_start": {"Ni": 3, "W": 2}, "rise_in_the_cell's_pressure_on_insertion_GPa": 2.33, "estimated_change_at_a_relaxed_volume_eV": {"solution_energy": -0.08, "barrier": -0.16}, "at_the_top": {"neighbours": {"Ni": {"count": 2, "shortest_Å": 2.09, "mean_Å": 2.12}, "W": {"count": 7, "shortest_Å": 2.47, "mean_Å": 2.9}}, "charge_e": 0.08, "volume_Å³": 13.2, "moment_μB": 0.0, "atoms_near": "Ni -0.04 0.16 2.08; Ni -0.05 -0.63 -2.06; W 0.82 1.96 -1.26; W -0.21 -2.60 -0.38; W -2.25 -0.95 1.07; Ni -0.08 2.77 0.92; W 2.45 -1.17 1.25; Ni 2.05 -1.88 -1.22; W -2.61 -0.50 -1.62; W 2.38 1.68 1.14; W 3.05 0.42 -1.07; Ni -1.17 1.61 -2.84"}, "moving_most_across_the_top": "the guest", "at_the_end": {"neighbours": {"Ni": {"count": 7, "shortest_Å": 2.4, "mean_Å": 2.5}, "W": {"count": 5, "shortest_Å": 2.6, "mean_Å": 2.69}}, "charge_e": 0.1, "volume_Å³": 11.5, "moment_μB": 0.0}, "jump_Å": 2.44, "neighbours_left_behind": 6, "other_atoms_that_moved_over_1_Å": ["Ni 2.5"], "band": [[0.0, 0.0], [0.4, 0.46], [0.8, 1.49], [1.1, 2.68], [1.3, 2.93], [1.4, 2.56], [1.4, 2.64], [1.3, 3.12], [1.7, 2.13], [2.2, 0.47], [2.4, 0.0]], "other_bands'_tops_eV": ["3.12", "3.77 (unfinished)", "4.21 (unfinished)", "4.72 (unfinished)", "4.80 (unfinished)", "5.00 (unfinished)"], "moved_with_spin": false, "rise_in_the_cell's_pressure_from_start_to_top_GPa": 1.74}}, {"cell": 2, "took_the_site_of_a_host_atom": "Ni", "solution_energy_eV": {"r²SCAN": -1.11, "PBEsol": -1.12, "RPBE": -0.84}, "barrier_eV": {"r²SCAN": 2.71, "PBEsol": 2.76, "RPBE": 2.48}, "top_over_the_element_eV": {"r²SCAN": 1.6, "PBEsol": 1.64, "RPBE": 1.63}, "end_over_start_eV": {"r²SCAN": 2.64, "PBEsol": 2.72, "RPBE": 2.41}, "log10_of_the_hop's_rate_per_s": {"100 °C": {"r²SCAN": -23.7, "PBEsol": -24.4, "RPBE": -20.5, "spread": 3.9}, "400 °C": {"r²SCAN": -7.1, "PBEsol": -7.5, "RPBE": -5.4, "spread": 2.1}}, "in_r²SCAN": {"start's_distance_from_the_void_Å": 1.4, "at_the_start": {"neighbours": {"Ni": {"count": 5, "shortest_Å": 2.36, "mean_Å": 2.57}, "W": {"count": 8, "shortest_Å": 2.62, "mean_Å": 2.86}}, "charge_e": 0.1, "volume_Å³": 12.4, "moment_μB": 0.0, "atoms_near": "Ni -1.62 0.18 1.70; Ni -1.65 -1.88 -0.04; Ni -2.41 0.33 -0.61; Ni -0.77 1.89 -1.59; W 1.50 0.61 -2.06; W 2.47 -1.00 0.26; W -1.00 -0.49 -2.47; W 0.59 1.60 2.16; W 0.68 -1.08 2.53; Ni 0.60 -2.73 0.65; W 0.60 -2.41 -1.72; W -1.55 2.59 0.65; W 1.12 3.01 -0.13; Ni 2.92 1.52 0.49"}, "host_atoms_displaced_over_1_Å_at_the_start": {"Ni": 1}, "rise_in_the_cell's_pressure_on_insertion_GPa": 2.29, "estimated_change_at_a_relaxed_volume_eV": {"solution_energy": -0.08, "barrier": -0.13}, "at_the_top": {"neighbours": {"Ni": {"count": 6, "shortest_Å": 2.22, "mean_Å": 2.45}, "W": {"count": 3, "shortest_Å": 2.56, "mean_Å": 2.82}}, "charge_e": 0.3, "volume_Å³": 12.1, "moment_μB": 0.0}, "moving_most_across_the_top": "the guest", "at_the_end": {"neighbours": {"Ni": {"count": 7, "shortest_Å": 2.19, "mean_Å": 2.39}, "W": {"count": 2, "shortest_Å": 2.59, "mean_Å": 2.61}}, "charge_e": 0.27, "volume_Å³": 11.5, "moment_μB": 0.0}, "jump_Å": 2.2, "neighbours_left_behind": 8, "other_atoms_that_moved_over_1_Å": ["Ni 1.9", "W 1.6", "Ni 1.6", "W 1.5", "W 1.2", "Ni 1.0"], "band": [[0.0, 0.0], [0.0, 0.11], [0.1, 0.31], [0.1, 0.79], [0.1, 0.95], [0.2, 1.04], [0.3, 1.02], [0.3, 1.15], [0.8, 1.82], [1.7, 2.58], [2.2, 2.47]], "other_bands'_tops_eV": ["3.43", "3.72", "3.76", "3.89 (unfinished)", "4.15 (unfinished)", "4.26 (unfinished)"], "moved_with_spin": false, "rise_in_the_cell's_pressure_from_start_to_top_GPa": 1.46}}, {"cell": 2, "took_the_site_of_a_host_atom": "W", "solution_energy_eV": {"r²SCAN": -1.45, "PBEsol": -1.5, "RPBE": -1.17}, "barrier_eV": {"r²SCAN": 1.82, "PBEsol": 1.82, "RPBE": 1.52}, "top_over_the_element_eV": {"r²SCAN": 0.37, "PBEsol": 0.32, "RPBE": 0.34}, "end_over_start_eV": {"r²SCAN": 0.2, "PBEsol": 0.23, "RPBE": 0.2}, "log10_of_the_hop's_rate_per_s": {"100 °C": {"r²SCAN": -11.7, "PBEsol": -11.7, "RPBE": -7.6, "spread": 4.1}, "400 °C": {"r²SCAN": -0.5, "PBEsol": -0.5, "RPBE": 1.8, "spread": 2.3}}, "in_r²SCAN": {"start's_distance_from_the_void_Å": 3.7, "at_the_start": {"neighbours": {"Ni": {"count": 6, "shortest_Å": 2.34, "mean_Å": 2.46}, "W": {"count": 5, "shortest_Å": 2.58, "mean_Å": 2.76}}, "charge_e": 0.08, "volume_Å³": 12.3, "moment_μB": 0.0}, "host_atoms_displaced_over_1_Å_at_the_start": {"Ni": 1, "W": 2}, "rise_in_the_cell's_pressure_on_insertion_GPa": 2.11, "estimated_change_at_a_relaxed_volume_eV": {"solution_energy": -0.07, "barrier": -0.07}, "at_the_top": {"neighbours": {"Ni": {"count": 5, "shortest_Å": 2.4, "mean_Å": 2.51}, "W": {"count": 5, "shortest_Å": 2.58, "mean_Å": 2.74}}, "charge_e": 0.1, "volume_Å³": 12.7, "moment_μB": 0.0, "atoms_near": "Ni -0.96 0.69 2.08; Ni -0.94 -2.07 -0.86; Ni -1.00 2.21 0.38; Ni 1.39 0.78 -1.93; W 2.46 0.70 0.39; W -2.55 -0.09 -0.39; W 1.77 -1.64 -1.24; Ni 0.66 -2.52 0.85; W -0.89 -0.21 -2.73; W -1.66 -1.74 1.70; Ni 1.01 2.05 1.89; Ni 1.23 2.84 -0.57; Ni -0.57 2.24 -2.42"}, "moving_most_across_the_top": "Ni, 2.4 Å from the guest", "at_the_end": {"neighbours": {"Ni": {"count": 4, "shortest_Å": 2.42, "mean_Å": 2.51}, "W": {"count": 7, "shortest_Å": 2.63, "mean_Å": 2.75}}, "charge_e": 0.01, "volume_Å³": 12.6, "moment_μB": 0.0}, "jump_Å": 2.44, "neighbours_left_behind": 6, "other_atoms_that_moved_over_1_Å": ["Ni 2.6", "Ni 2.5"], "band": [[0.0, 0.0], [0.1, 0.17], [0.6, 0.75], [0.9, 1.25], [1.2, 1.84], [1.4, 1.9], [1.7, 1.75], [2.0, 1.41], [2.3, 0.77], [2.5, 0.36], [2.4, 0.21]], "other_bands'_tops_eV": ["3.23", "3.02 (unfinished)", "3.18 (unfinished)"], "moved_with_spin": false, "rise_in_the_cell's_pressure_from_start_to_top_GPa": 0.97}}, {"cell": 3, "solution_energy_eV": {"r²SCAN": 0.56, "PBEsol": 0.6, "RPBE": 0.62}, "barrier_eV": {"r²SCAN": 1.15, "PBEsol": 1.12, "RPBE": 0.92}, "top_over_the_element_eV": {"r²SCAN": 1.71, "PBEsol": 1.71, "RPBE": 1.54}, "end_over_start_eV": {"r²SCAN": 0.19, "PBEsol": 0.2, "RPBE": 0.27}, "log10_of_the_hop's_rate_per_s": {"100 °C": {"r²SCAN": -2.6, "PBEsol": -2.2, "RPBE": 0.5, "spread": 3.1}, "400 °C": {"r²SCAN": 4.5, "PBEsol": 4.8, "RPBE": 6.3, "spread": 1.8}}, "in_r²SCAN": {"start's_distance_from_the_void_Å": 0.6, "at_the_start": {"neighbours": {"Ni": {"count": 5, "shortest_Å": 2.21, "mean_Å": 2.28}, "W": {"count": 5, "shortest_Å": 2.46, "mean_Å": 2.78}}, "charge_e": 0.04, "volume_Å³": 11.3, "moment_μB": 0.0, "atoms_near": "Ni 1.20 -0.57 1.77; Ni -0.84 0.87 1.90; Ni -1.95 0.07 -1.18; Ni 2.09 0.01 -0.98; Ni -0.65 2.21 -0.40; W 0.06 -2.08 -1.31; W 1.53 1.94 1.01; W 0.02 0.96 -2.52; W -2.35 -1.02 1.09; Ni -0.38 -2.58 1.67; W 2.19 -2.38 0.56; Ni -2.80 1.69 0.62; Ni -2.49 -2.31 -1.09; Ni 3.40 0.30 1.12"}, "host_atoms_displaced_over_1_Å_at_the_start": {}, "rise_in_the_cell's_pressure_on_insertion_GPa": 3.29, "estimated_change_at_a_relaxed_volume_eV": {"solution_energy": -0.16, "barrier": -0.07}, "at_the_top": {"neighbours": {"Ni": {"count": 5, "shortest_Å": 2.29, "mean_Å": 2.49}, "W": {"count": 4, "shortest_Å": 2.51, "mean_Å": 2.63}}, "charge_e": 0.01, "volume_Å³": 12.5, "moment_μB": 0.0}, "moving_most_across_the_top": "Ni, 2.3 Å from the guest", "at_the_end": {"neighbours": {"Ni": {"count": 6, "shortest_Å": 2.29, "mean_Å": 2.49}, "W": {"count": 6, "shortest_Å": 2.59, "mean_Å": 2.78}}, "charge_e": 0.1, "volume_Å³": 11.9, "moment_μB": 0.0}, "jump_Å": 2.26, "neighbours_left_behind": 5, "other_atoms_that_moved_over_1_Å": ["Ni 2.4", "W 1.1"], "band": [[0.0, 0.0], [0.1, 0.05], [0.2, 0.13], [0.3, 0.21], [0.5, 0.39], [0.8, 0.79], [1.2, 1.0], [1.7, 0.72], [1.9, 0.35], [2.1, 0.17], [2.3, 0.01]], "other_bands'_tops_eV": ["1.04", "1.06", "1.30", "1.37 (unfinished)", "1.50 (unfinished)"], "moved_with_spin": false, "rise_in_the_cell's_pressure_from_start_to_top_GPa": 0.69}}, {"cell": 3, "took_the_site_of_a_host_atom": "Ni", "solution_energy_eV": {"r²SCAN": 0.0, "PBEsol": 0.05, "RPBE": 0.16}, "barrier_eV": {"r²SCAN": 1.2, "PBEsol": 1.18, "RPBE": 1.04}, "top_over_the_element_eV": {"r²SCAN": 1.2, "PBEsol": 1.23, "RPBE": 1.21}, "end_over_start_eV": {"r²SCAN": 1.03, "PBEsol": 1.0, "RPBE": 0.84}, "log10_of_the_hop's_rate_per_s": {"100 °C": {"r²SCAN": -3.4, "PBEsol": -3.1, "RPBE": -1.2, "spread": 2.2}, "400 °C": {"r²SCAN": 4.1, "PBEsol": 4.3, "RPBE": 5.3, "spread": 1.2}}, "in_r²SCAN": {"start's_distance_from_the_void_Å": 1.6, "at_the_start": {"neighbours": {"Ni": {"count": 7, "shortest_Å": 2.43, "mean_Å": 2.6}, "W": {"count": 6, "shortest_Å": 2.81, "mean_Å": 2.94}}, "charge_e": 0.27, "volume_Å³": 12.5, "moment_μB": 0.0}, "host_atoms_displaced_over_1_Å_at_the_start": {"Ni": 2}, "rise_in_the_cell's_pressure_on_insertion_GPa": 2.99, "estimated_change_at_a_relaxed_volume_eV": {"solution_energy": -0.13, "barrier": -0.05}, "at_the_top": {"neighbours": {"Ni": {"count": 4, "shortest_Å": 2.28, "mean_Å": 2.35}, "W": {"count": 4, "shortest_Å": 2.52, "mean_Å": 2.64}}, "charge_e": 0.03, "volume_Å³": 12.4, "moment_μB": 0.0, "atoms_near": "Ni 1.71 0.65 -1.36; Ni 1.35 1.20 1.42; Ni -0.96 2.03 0.79; Ni -0.58 1.80 -1.54; W -1.20 -1.22 -1.85; W -1.40 -0.94 1.89; W 2.28 -1.12 0.79; W -2.69 0.75 -0.52; Ni 1.19 -2.52 -0.87; Ni 0.26 -2.70 1.43; Ni 0.89 -0.75 2.99; Ni 1.22 -1.29 -2.95; Ni -0.75 1.43 3.06; Ni 0.15 0.75 -3.50; W 1.70 3.13 -0.37"}, "moving_most_across_the_top": "Ni, 5.9 Å from the guest", "at_the_end": {"neighbours": {"Ni": {"count": 7, "shortest_Å": 2.37, "mean_Å": 2.59}, "W": {"count": 4, "shortest_Å": 2.56, "mean_Å": 2.64}}, "charge_e": 0.08, "volume_Å³": 12.4, "moment_μB": 0.0}, "jump_Å": 2.21, "neighbours_left_behind": 7, "other_atoms_that_moved_over_1_Å": ["Ni 2.5", "Ni 2.0", "W 1.8", "Ni 1.3"], "band": [[0.0, 0.0], [0.5, 0.46], [1.0, 0.99], [1.4, 1.08], [1.6, 1.22], [1.8], [2.2, 1.08]], "other_bands'_tops_eV": ["1.35", "1.87 (unfinished)", "1.94 (unfinished)", "2.15 (unfinished)"], "moved_with_spin": false, "rise_in_the_cell's_pressure_from_start_to_top_GPa": 0.48}}], "run_times": ["a search for paths on the learned potential PET-MAD-S 1.6 (101 atoms): 4,060 s on 16 vCPUs (AMD EPYC).", "r²SCAN relaxations and elastic bands in our DFT code, for a guest in a void, 17 runs (101 atoms): 24 to 115 s each on one H100.", "searches for saddles and their ends with a learned potential, and not DFT, 7 runs (101 atoms): 37 to 112 s each on one shared H100.", "searches for lower electronic states, and single points in r²SCAN, PBEsol and RPBE, in our DFT code, 7 runs (100 to 101 atoms): 49 to 148 s each on one H100.", "a search for paths on the learned potential PET-MAD-S 1.6 (101 atoms): 1,232 s on 4 vCPUs (AMD EPYC).", "r²SCAN relaxation of an element's crystal in our DFT code (4 atoms): 23 s on 8 vCPUs (AMD EPYC).", "PBEsol relaxation of an element's crystal in our DFT code (4 atoms): 18 s on 8 vCPUs (AMD EPYC).", "RPBE relaxation of an element's crystal in our DFT code (4 atoms): 18 s on 8 vCPUs (AMD EPYC).", "searches for lower electronic states, and single points in r²SCAN, PBEsol and RPBE, in our DFT code, 2 runs (100 atoms): 46 to 49 s each on one H200."]}